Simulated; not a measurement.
{"material": "monolayer PtSe₂ on As(01-12)", "family": "contacts to monolayer semiconductors", "design": {"channel": "PtSe2", "contact": "As", "face": "(01-12)"}, "system": "monolayer PtSe₂ on As(01-12)", "channel": "PtSe₂", "contact": "As", "contact_structure": "arsenic type", "contact_face": "(01-12)", "method": "One unstrained sheet on a slab of the contact, relaxed in r²SCAN+rVV10 by our DFT code, with 0.1 eV of Gaussian smearing, from a structure that the learned potential PET-MAD had chosen and relaxed. The free sheet's HSE06 band edges, with spin–orbit shifts from r²SCAN in VASP, are placed by the electrostatic potential at the sheet's innermost atoms. The values are the cells' weighted mean.", "check_against_measurements": {"summary": "Against published spectra of 18 monolayers on clean conductors (such as those of Bruix et al.), hole barriers were 0.20 eV off (root mean square, and 0.64 at worst), and the change from one channel to another 0.13 eV off, while three monolayer transistors' electron barriers (Xing et al. and Liu et al.) were 0.16 to 0.63 eV under the calculated ones. The change from one contact to another is much less sure: in those spectra it was 0.23 eV off, no better than predicting no change (0.20), and in devices, mostly of thicker flakes that were calculated as one sheet, it was 0.34 eV off against 0.42, a gain that rests on one laboratory's series, with only 5 of 14 large calculated changes measured at half their size or more. One more measured contact gave no result, as its relaxation didn't settle. A later comparison, with one spectrum each of MoSSe, WSSe, PtTe₂, phosphorene, arsenene and PbI₂ (such as that of Sakano et al.), was worse: their hole barriers were 0.38 eV off (0.73 for phosphorene), and a change of channel 0.41 eV, against 0.73 for predicting none. Beyond those, only the dichalcogenides of Mo and W, PtSe₂, InSe and GaSe were compared. The other properties, the metallic compounds and most of the other contacts weren't.", "properties": {"electron barrier": {"bar": "missed, with an error of 0.23 eV in a change of contact in spectra, against 0.20 for predicting no change, though it met the bar in devices and, over all the spectra, for a change of channel", "least_change_taken_as_resolved": "0.45 eV"}, "hole barrier": {"bar": "missed, with an error of 0.23 eV in a change of contact in spectra, against 0.20 for predicting no change, though it met the bar in devices and, over all the spectra, for a change of channel", "least_change_taken_as_resolved": "0.45 eV"}}, "failed": {"a barrier's change between two contacts, against spectra": "an error in a change of 0.23 eV, against a bar of 0.40 and 0.20 for predicting no change, though it beat that against devices"}}, "limits": "This is an ideal, clean and static contact to an undoped sheet, unlike a metal that is evaporated straight onto one. The free sheet's edges are moved rigidly, which leaves out the contact's screening of the gap and the mixing of their states. Barriers read from transistors can be far lower. Only pure Fe, Co and Ni have spin, and no charge density wave is looked for, though a contact's free top layer can relax into one. The sheet can shift one thin slab's work function by up to about 0.3 eV.", "definitions": "The electron barrier is the sheet's conduction edge less the Fermi level, and the hole barrier the Fermi level less its valence edge. The spacing is between the two facing planes of atoms. The work of separation parts the two without letting either relax.", "free_sheet": {"structure": "1T", "lattice_A": [3.684, 3.684], "ionisation_energy_eV": 5.874, "electron_affinity_eV": 4.133}, "values": {"electron_barrier_eV": 0.537, "hole_barrier_eV": 1.204, "work_function_of_slab_underside_eV": 4.594, "vacuum_level_change_on_adding_sheet_eV": 0.064, "rigid_work_of_separation_J_per_m2": 0.362, "spacing_between_outer_planes_A": 3.255}, "cells": [{"contact_thickness": "8 planes", "contact_strains": [0.014, -0.0198], "area_A2": 47.03, "weight": 0.5, "values": {"electron_barrier_eV": 0.427, "hole_barrier_eV": 1.314, "work_function_of_slab_underside_eV": 4.488, "vacuum_level_change_on_adding_sheet_eV": 0.062, "rigid_work_of_separation_J_per_m2": 0.358, "spacing_between_outer_planes_A": 3.292}, "largest_force_eV_per_A": 0.035, "structure_from_learned_potential": {"cell_A": [[3.684, 0.0, 0.0], [0.0, 12.763, 0.0], [0.0, 0.0, 28.187]], "symbols": ["Pt", "Se", "Se", "Pt", "Se", "Se", "Pt", "Se", "Se", "Pt", "Se", "Se", "As", "As", "As", "As", "As", "As", "As", "As", "As", "As", "As", "As", "As", "As", "As", "As", "As", "As", "As", "As", "As", "As", "As", "As"], "positions_A": [[3.675, 12.891, 19.847], [3.673, 15.017, 21.187], [5.516, 13.946, 18.516], [5.516, 16.073, 19.846], [5.516, 18.218, 21.155], [7.357, 17.126, 18.515], [3.674, 19.276, 19.812], [3.674, 21.408, 21.141], [5.515, 20.349, 18.493], [5.517, 22.478, 19.81], [5.517, 24.585, 21.176], [7.359, 23.553, 18.49], [0.0, 8.878, 15.264], [0.0, 4.693, 15.242], [-0.002, 0.391, 15.253], [1.844, 3.028, 15.257], [1.842, 11.5, 15.252], [1.843, 7.214, 15.244], [1.842, 6.801, 12.806], [1.842, 2.547, 12.806], [1.842, 11.056, 12.806], [0.0, 0.872, 12.796], [0.0, 9.381, 12.796], [0.0, 5.127, 12.796], [3.684, 5.094, 9.514], [3.684, 0.839, 9.514], [3.684, 9.348, 9.514], [1.842, 11.928, 9.489], [1.842, 7.674, 9.489], [1.842, 3.419, 9.489], [1.842, 3.386, 7.074], [1.842, 11.895, 7.074], [1.842, 7.641, 7.074], [3.684, 10.221, 7.0], [3.684, 5.966, 7.0], [3.684, 1.712, 7.0]]}, "structure_after_dft": {"cell_A": [[3.684, 0.0, 0.0], [0.0, 12.763, 0.0], [0.0, 0.0, 28.187]], "symbols": ["Pt", "Se", "Se", "Pt", "Se", "Se", "Pt", "Se", "Se", "Pt", "Se", "Se", "As", "As", "As", "As", "As", "As", "As", "As", "As", "As", "As", "As", "As", "As", "As", "As", "As", "As", "As", "As", "As", "As", "As", "As"], "positions_A": [[3.673, 12.902, 19.776], [3.672, 15.025, 21.105], [5.515, 13.957, 18.441], [5.515, 16.087, 19.78], [5.515, 18.206, 21.128], [7.357, 17.166, 18.47], [3.673, 19.288, 19.812], [3.673, 21.422, 21.133], [5.515, 20.356, 18.496], [5.515, 22.485, 19.799], [5.515, 24.617, 21.113], [7.357, 23.534, 18.456], [0.0, 8.872, 15.181], [0.0, 4.649, 15.161], [0.0, 0.385, 15.179], [1.843, 3.008, 15.234], [1.842, 11.511, 15.243], [1.843, 7.229, 15.226], [1.842, 6.801, 12.785], [1.842, 2.547, 12.785], [1.842, 11.056, 12.785], [0.0, 0.872, 12.691], [0.0, 9.381, 12.691], [0.0, 5.127, 12.691], [3.684, 5.094, 9.599], [3.684, 0.839, 9.599], [3.684, 9.348, 9.599], [1.842, 11.928, 9.65], [1.842, 7.674, 9.65], [1.842, 3.419, 9.65], [1.842, 3.386, 7.217], [1.842, 11.895, 7.217], [1.842, 7.641, 7.217], [3.684, 10.221, 7.039], [3.684, 5.966, 7.039], [3.684, 1.712, 7.039]]}}, {"contact_thickness": "10 planes", "contact_strains": [0.014, -0.0198], "area_A2": 47.03, "weight": 0.5, "values": {"electron_barrier_eV": 0.647, "hole_barrier_eV": 1.095, "work_function_of_slab_underside_eV": 4.7, "vacuum_level_change_on_adding_sheet_eV": 0.067, "rigid_work_of_separation_J_per_m2": 0.367, "spacing_between_outer_planes_A": 3.217}, "largest_force_eV_per_A": 0.02, "structure_from_learned_potential": {"cell_A": [[3.684, 0.0, 0.0], [0.0, 12.763, 0.0], [0.0, 0.0, 30.963]], "symbols": ["Pt", "Se", "Se", "Pt", "Se", "Se", "Pt", "Se", "Se", "Pt", "Se", "Se", "As", "As", "As", "As", "As", "As", "As", "As", "As", "As", "As", "As", "As", "As", "As", "As", "As", "As", "As", "As", "As", "As", "As", "As", "As", "As", "As", "As", "As", "As"], "positions_A": [[-0.004, 2.199, 22.602], [-0.004, 4.328, 23.932], [1.837, 3.265, 21.284], [1.839, 5.397, 22.597], [1.839, 7.509, 23.955], [3.68, 6.471, 21.278], [-0.002, 8.578, 22.626], [-0.004, 10.708, 23.963], [1.839, 9.632, 21.29], [1.838, 11.76, 22.619], [1.837, 13.898, 23.942], [3.679, 12.823, 21.292], [-0.0, 8.84, 18.129], [0.002, 4.565, 18.159], [0.0, 0.365, 18.084], [1.845, 2.94, 18.035], [1.844, 11.491, 18.028], [1.843, 7.222, 18.036], [1.842, 6.801, 15.533], [1.842, 2.547, 15.533], [1.842, 11.056, 15.533], [0.0, 0.872, 15.519], [0.0, 9.381, 15.519], [0.0, 5.127, 15.519], [3.684, 5.094, 12.664], [3.684, 0.839, 12.664], [3.684, 9.348, 12.664], [1.842, 11.928, 12.498], [1.842, 7.674, 12.498], [1.842, 3.419, 12.498], [1.842, 3.386, 9.804], [1.842, 11.895, 9.804], [1.842, 7.641, 9.804], [3.684, 10.221, 9.745], [3.684, 5.966, 9.745], [3.684, 1.712, 9.745], [0.0, 1.679, 7.222], [0.0, 10.188, 7.222], [0.0, 5.933, 7.222], [1.842, 8.513, 7.0], [1.842, 4.259, 7.0], [1.842, 0.004, 7.0]]}, "structure_after_dft": {"cell_A": [[3.684, 0.0, 0.0], [0.0, 12.763, 0.0], [0.0, 0.0, 30.963]], "symbols": ["Pt", "Se", "Se", "Pt", "Se", "Se", "Pt", "Se", "Se", "Pt", "Se", "Se", "As", "As", "As", "As", "As", "As", "As", "As", "As", "As", "As", "As", "As", "As", "As", "As", "As", "As", "As", "As", "As", "As", "As", "As", "As", "As", "As", "As", "As", "As"], "positions_A": [[-0.006, 2.197, 22.586], [-0.006, 4.34, 23.886], [1.836, 3.253, 21.255], [1.836, 5.394, 22.548], [1.836, 7.509, 23.887], [3.678, 6.461, 21.218], [-0.006, 8.575, 22.566], [-0.006, 10.694, 23.916], [1.836, 9.641, 21.243], [1.836, 11.758, 22.591], [1.836, 13.892, 23.916], [3.678, 12.825, 21.274], [-0.0, 8.87, 18.039], [0.0, 4.602, 18.042], [0.0, 0.375, 18.008], [1.842, 2.972, 17.948], [1.842, 11.504, 17.953], [1.842, 7.244, 17.96], [1.842, 6.801, 15.482], [1.842, 2.547, 15.482], [1.842, 11.056, 15.482], [0.0, 0.872, 15.481], [0.0, 9.381, 15.481], [0.0, 5.127, 15.481], [3.684, 5.094, 12.697], [3.684, 0.839, 12.697], [3.684, 9.348, 12.697], [1.842, 11.928, 12.495], [1.842, 7.674, 12.495], [1.842, 3.419, 12.495], [1.842, 3.386, 9.834], [1.842, 11.895, 9.834], [1.842, 7.641, 9.834], [3.684, 10.221, 9.803], [3.684, 5.966, 9.803], [3.684, 1.712, 9.803], [0.0, 1.679, 7.326], [0.0, 10.188, 7.326], [0.0, 5.933, 7.326], [1.842, 8.513, 7.151], [1.842, 4.259, 7.151], [1.842, 0.004, 7.151]]}}], "run_times": ["starting structure from the learned potential PET-MAD, 2 runs (36 to 42 atoms): 26 to 27 s each on 16 vCPUs (AMD EPYC).", "r²SCAN+rVV10 relaxation in our DFT code, 2 runs (36 to 42 atoms): 610 to 646 s each on 16 vCPUs (Intel Xeon).", "r²SCAN+rVV10 single point in our DFT code, 2 runs (36 to 42 atoms): 91 to 163 s each on 16 vCPUs (AMD EPYC, Intel Xeon).", "r²SCAN+rVV10 single points on the whole and its two parts in our DFT code, 2 runs (36 to 42 atoms): 84 to 137 s each on 16 vCPUs (AMD EPYC)."]}